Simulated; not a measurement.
{"property": "how strain changes a point defect's energies", "host": "B20 CoSi", "formula": "CoSi", "defect": "Sb on a site of Si", "symbol": "Sb_Si", "method": "Plane-wave PAW DFT, in a supercell of 128 sites with 4×4×4 k-points, Methfessel–Paxton smearing of 0.2 eV and the defect's own symmetry, at 0 K and without vibrations, dispersion or spin–orbit coupling. It started on that site and was rattled and relaxed, and no other site was searched. PBEsol relaxed the atoms to 0.005 eV/Å without strain, and to 0.01 at each strain of the series. r²SCAN and RPBE each moved the atoms again, without strain. Each method has its own lattice and elastic constants, and its cutoff's middle is 390 eV in PBEsol, 570 eV in r²SCAN and 390 eV in RPBE. Each relaxed cell was searched for lower electronic states of that symmetry. A strained one starts from the unstrained structure and magnetic order, so another form may come lower under strain. Dipoles come from the stress less the perfect supercell's, averaged over the defect's own symmetry.", "known_error": "On about 4×4×4 k-points the main method (PBEsol, or RPBE in Fe, Co and Ni) missed 63 measured volumes of solutes and vacancies in elemental metals by just over 25% of their mean size on average, with every clear sign right, which narrowly fails a mark that was set beforehand. It was worst in iron and for both vacancies that were checked, whose contractions came out about twice the measured ones. No compound was checked. The series' departures from straight lines depend on the k-mesh, and are unsure.", "definitions": "Strain and stress are positive in tension. The conventional cell's a lies along x and its b in the plane of x and y, and tensors are listed as xx, yy, zz, yz, xz and xy. The elastic dipole is minus the formation energy's slope in the strain, with the atoms' chemical potentials fixed. The relaxation volume is that energy's slope in the pressure, where 1 Å³ is 6.24 meV/GPa. It's the crystal's change of volume at a fixed number of sites. An atom's listed neighbours are only its nearest, and may leave out bonds that are over about a tenth longer. Under biaxial strain the crystal is a film on the named plane with a free face, and under uniaxial stress a bar along the named direction with free sides, both by linear elasticity.", "notes": ["In PBEsol the program doubted the state or energy of the defect (carriers_across_gap).", "In r²SCAN the program doubted the state or energy of the defect (carriers_across_gap).", "In RPBE the program doubted the state or energy of the defect (carriers_across_gap)."], "host_crystal": {"space_group": "P2_13", "a_b_c_Å": {"PBEsol": [4.385, 4.385, 4.385], "r²SCAN": [4.382, 4.382, 4.382], "RPBE": [4.458, 4.458, 4.458]}, "volume_per_atom_Å3": {"PBEsol": 10.54, "r²SCAN": 10.52, "RPBE": 11.08}, "bulk_modulus_GPa": {"PBEsol": 241, "r²SCAN": 246, "RPBE": 208}, "elastic_constants_in_PBEsol_GPa": {"C11": 406, "C12": 159, "C44": 131}}, "structure_in_PBEsol": {"point_group_within_0.04_Å": "3", "in_words": "One Sb has 7 Co at 2.40 to 2.47 Å, and lies on a site of Si, which in the perfect crystal has 7 neighbours at a mean 2.35 Å.", "nearest_atoms_Å": ["Sb 0.00 0.00 0.00", "Co 1.39 1.39 1.39", "Co -2.23 0.05 -0.91", "Co 0.05 -0.91 -2.23", "Co -0.91 -2.23 0.05", "Co -0.89 2.31 0.05", "Co 0.05 -0.89 2.31", "Co 2.31 0.05 -0.89"]}, "Bader_charges_and_volumes_in_PBEsol": "Sb +0.37 e and 14.4 Å³; the perfect host's Co -0.54 e and 11.1 Å³; the perfect host's Si +0.54 e and 10.0 Å³", "elastic_dipole_eV": {"PBEsol": [14.2, 14.2, 14.2, 1.1, 1.1, 1.1], "r²SCAN": [14.9, 14.9, 14.9, 1.2, 1.2, 1.2], "RPBE": [13.5, 13.5, 13.5, 1.1, 1.1, 1.1]}, "relaxation_volume_Å3": {"PBEsol": 9.4, "r²SCAN": 9.7, "RPBE": 10.4}, "slopes_of_the_formation_energy": {"meV_per_%_of_biaxial_strain": {"(0 0 1)": {"PBEsol": -173, "r²SCAN": -184, "RPBE": -163}}, "meV_per_%_of_strain_under_uniaxial_stress": {"[1 0 0]": {"PBEsol": -62, "r²SCAN": -67, "RPBE": -58}}}, "agreement_of_the_methods": "Each of the defect's volumes and slopes has 3 methods. Of the 3 that aren't close to zero, they agree on every sign, and their range is a median 11% of the largest size.", "series_in_PBEsol": {"hydrostatic_pressure": {"volume_change_%": [-1.5, 0.0, 1.5], "pressure_GPa": [3.76, 0.0, -3.48], "defect": {"change_in_formation_energy_meV": [218, 0, -210], "mean_distance_from_Sb_to_its_7_nearest_Co_Å": [2.424, 2.437, 2.45]}}, "biaxial_strain_on_(0 0 1)": {"strain_%": [-2.0, -1.0, 0.0, 1.0, 2.0], "stress_GPa": [-9.63, -4.6, 0.0, 4.21, 8.05], "volume_change_per_unit_strain": 1.22, "defect": {"change_in_formation_energy_meV": [369, 179, 0, -168, -326], "mean_distance_from_Sb_to_its_7_nearest_Co_Å": [2.416, 2.426, 2.437, 2.448, 2.459]}}, "uniaxial_stress_along_[1 0 0]": {"strain_%": [-1.0, 0.0, 1.0], "stress_GPa": [-3.31, 0.0, 3.02], "volume_change_per_unit_strain": 0.44, "defect": {"change_in_formation_energy_meV": [64, 0, -61], "mean_distance_from_Sb_to_its_7_nearest_Co_Å": [2.433, 2.437, 2.441]}}}, "run_times": ["PBEsol relaxation, in the DFT code (128 atoms): 46 s on 32 vCPUs (AMD EPYC).", "PBEsol relaxation and search for lower states of the perfect supercell, in the DFT code (128 atoms): 75 s on 32 vCPUs (AMD EPYC).", "PBEsol relaxation and search for lower states, in the DFT code (128 atoms): 301 s on 32 vCPUs (AMD EPYC).", "PBEsol relaxations and searches for lower states under strain of the perfect supercell, in the DFT code, 3 runs (128 atoms): 165 to 366 s each on 32 vCPUs (AMD EPYC).", "PBEsol relaxations and searches for lower states under strain, in the DFT code, 3 runs (128 atoms): 473 to 1,153 s each on 32 vCPUs (AMD EPYC).", "r²SCAN relaxation and search for lower states of the perfect supercell, in the DFT code (128 atoms): 139 s on 32 vCPUs (AMD EPYC).", "r²SCAN relaxation and search for lower states, in the DFT code (128 atoms): 482 s on 32 vCPUs (AMD EPYC).", "RPBE relaxation and search for lower states of the perfect supercell, in the DFT code (128 atoms): 73 s on 32 vCPUs (AMD EPYC).", "RPBE relaxation and search for lower states, in the DFT code (128 atoms): 175 s on 32 vCPUs (AMD EPYC)."]}